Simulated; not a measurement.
{"formula": "Cs2NbCl5F", "space_group": "I4mm", "property": "refractive index and optical absorption", "method": {"name": "r²SCAN+rVV10 by independent particles, moved to HSE06's gap, without excitons, local fields, phonons or spin–orbit coupling", "program": "dft", "known_error": "We have no test on magnets, and in our tests on 54 other crystals with direct gaps over 1.2 eV, it missed the refractive index measured below the gap by 3% on average."}, "notes": ["The onsets share the error of HSE06's gap. In our one test on a magnet of a 4d or 5d metal HSE06's gap was about 2 eV wider than the measured one, and in 44 magnetic insulators of 3d metals it missed by 0.7 eV on average.", "The remaining notes are on the crystal's structure and ground state.", "Without a U, the gap in r²SCAN+rVV10 of a compound with moments on an open d shell can be several times too narrow.", "r²SCAN+rVV10 can choose the wrong magnetic order, or give one to a crystal that really has none."], "caution": "Some of these results are doubtful; see the notes after them.", "structure": {"cell": {"a": 7.325, "c": 9.816}, "sites": [["Cs", "4b", 0, 0.5, 0], ["Nb", "2a", 0, 0, 0.2503], ["Cl", "2a", 0, 0, 0.0054], ["Cl", "8c", 0.2367, 0.2367, 0.2503], ["F", "2a", 0, 0, 0.4435]], "relaxed_in": "r²SCAN+rVV10", "starting_structure": "a calculated one from the Alexandria database"}, "values": {"refractive_index_at_long_wavelengths": 1.75, "electronic_permittivity": 3.06, "refractive_index_at_589_nm": 1.79, "refractive_index_at_589_nm_by_polarisation": {"across c": 1.8, "along c": 1.77}, "birefringence_at_long_wavelengths": 0.022, "birefringence_at_589_nm": 0.027, "abbe_number": null, "onset_of_direct_absorption_at_1_per_μm_eV": 3.11, "onset_above_band_gap_eV": 1.05, "onset_of_direct_absorption_at_10_per_μm_eV": 3.15, "direct_absorption_at_589_nm_per_μm": 0, "efficiency_of_an_ideal_solar_cell_0.5_μm_thick_by_direct_absorption_percent": 1.8}, "ground_state": {"method": "r²SCAN+rVV10", "program": "dft", "energy_above_hull_meV_per_atom": 2, "magnetic_order": "antiferromagnetic"}, "notes_on_the_results": {"notes": ["Every transition is moved up by 1.22 eV, which makes the least direct gap 2.05 eV, as in HSE06. That is also its band gap.", "The transition across r²SCAN+rVV10's least direct gap is forbidden or nearly so: its Kane energy 2|p|²/m is under 0.01 eV. No transition at that point up to 3.0 eV higher has a mean Kane energy of 1 eV.", "Direct absorption that is under 1 per μm, but can still matter in a thick piece, begins at the least direct gap of 2.05 eV.", "Some polarisation reaches 1 per μm at 3.10 eV, and each has done so by 4.56 eV. But they don't all reach it at once until 4.81 eV. By axis, it is first reached at 3.10 eV across c and 4.56 eV along c.", "Up to 9 eV, the mean ε₂, smoothed by 0.1 eV, has 5 peaks, of which the lowest in energy and the most prominent are 0.32 at 3.2 eV, 2.2 at 5.4 eV, 2.8 at 5.9 eV and 2.4 at 7.8 eV.", "The mean index rises by 0.0281 from 656 to 486 nm, for an Abbe number of 28.1, which doesn't count, since the crystal absorbs at or near those wavelengths.", "Sunlight (AM1.5G) offers 13.4 mA/cm² above the band gap of 2.05 eV, of which a film 500 nm thick on a mirror, with no reflection at its front, absorbs 1.2. With only the radiative loss of a perfect absorber with that gap, a film's efficiency would be 1.8%. That is as uncertain as the absorption near the edge.", "The shift exceeds the gap that it corrects, so the strength of the absorption near the edge is uncertain. Where that absorption is strong, the index is uncertain too, even at long wavelengths. In a magnet one shift for all transitions is crude, and those within an ion's own shell, which colour many such crystals, are missing.", "The order of its spins splits polarisations that the given structure makes alike, so the spread of the onsets is unsure, and the birefringence may owe something to that order."]}, "run_times": {"this_property": ["HSE06 single point with band energies (18 atoms, 16 k-points, bands at 3 k-points, spin-polarised): 71 s on 16 vCPUs (Intel Xeon).", "r²SCAN+rVV10 single point with independent-particle optics (18 atoms, 72 k-points, 36-point k-mesh for the optics, 176 bands, k·p interpolation between the k-points, spin-polarised): 72 s on 16 vCPUs (Intel Xeon).", "r²SCAN+rVV10 single point with independent-particle optics (18 atoms, 72 k-points, 1 k-point for the optics, 39 empty bands, spin-polarised): 62 s on 16 vCPUs (Intel Xeon).", "Together these used 55 vCPU-minutes."]}}